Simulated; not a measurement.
{"material": "amorphous SiO₂/largely crystalline HfO₂ with an oxide layer of 75% Al and 25% Ge", "family": "dipole layers between amorphous silica and largely crystalline hafnia", "design": {"dopant": "Ge", "codopant": "Al", "share": 75}, "added_cations_1e14_per_cm2": {"Al": 5.44, "Ge": 1.81}, "method": "Learned potentials made this structure. NEP89 quenched the two films, and PET-MAD relaxed them, and then, with every mass set to 25 u, melted the middle of the stack at 5000 K, held it at 3200 K for 4.5 ps, cooled it to 1400 K in 9 ps and then to 100 K, and relaxed it. r²SCAN at 500 eV (PAW, Γ point, dipole correction) then relaxed it for up to 12 steps, towards 0.12 eV/Å. Atoms tagged 0 stayed where the potentials put them, and those tagged 2 moved as one body. The undoped stacks' and crystalline oxides' values were calculated beforehand in the DFT code, with the same PAW files. A threshold shift is the vacuum step of a blank, which is the same stack with a layer of HfO₂, less this stack's.", "check_against_measurements": "This method missed its check: for six elements, differences between mean shifts were 0.32 V off, where 0.25 was allowed and predicting no change gives 0.44. That supports a large change's direction, and not its size. The other quantities are unchecked. Measured with Al alone, in other stacks: +40 mV for each 10¹⁴/cm² (Suarez-Segovia et al., IEEE Electron Device Letters), and +0.12 V for 0.56 nm of its oxide (Zheng et al., IEEE Transactions on Electron Devices, 2022). No measured shift was compared for Ge.", "limits": "There is no silicon channel, gate metal or fixed charge, and the layer was put at the interface by hand. The potentials have no explicit long-range electrostatics. PET-MAD's energies favour large dipoles more than r²SCAN's do, so it probably exaggerates differences between layers. The slab's free faces can set its gap. The melt's height is fixed by an assumed volume for each oxide, which the added thickness mostly repeats.", "note": "This is one small glass. Its step scatters from glass to glass by 0.6 to 1.2 V, depending on the layer, so only the mean of many is a prediction. A state's shares are as the DFT code divides it among the atoms, and another division would give other shares.", "zero_of_the_shifts": "The blank only adds HfO₂ to HfO₂, which should shift nothing, yet its vacuum step lies 0.26 ± 0.05 V from that of the stack with no layer, for an unknown cause. So the zero of these shifts is unsure by about that much, and those from the blank were mostly more negative than the measured ones.", "threshold_shift_of_all_cells_V": {"mean": 0.224, "standard_error": 0.083, "cells": 125, "mean_from_the_stack_with_no_layer": 0.476}, "r2SCAN": {"vacuum_step_hafnia_less_silica_eV": -1.563, "slab_gap_eV": 4.316, "highest_filled_state_shares": {"O": 0.95, "Si": 0.0, "Hf": 0.04, "Al": 0.01, "Ge": 0.0}, "lowest_empty_state_shares": {"O": 0.42, "Si": 0.0, "Hf": 0.57, "Al": 0.0, "Ge": 0.01}, "threshold_shift_V": -0.227, "largest_force_left_eV_per_angstrom": 0.069, "dopants": {"Al": {"effective_coordination_number": 4.45, "oxygen_bond_angstrom": 1.818, "share_of_its_oxygens_on_Si": 0.04, "share_of_its_oxygens_on_Hf": 0.87}, "Ge": {"effective_coordination_number": 3.94, "oxygen_bond_angstrom": 1.769, "share_of_its_oxygens_on_Si": 0.12, "share_of_its_oxygens_on_Hf": 0.62}}, "Si_O_Si_bridges": 46, "oxygens_on_one_Si": 4, "O_O_bonds": 0}, "structure_from_the_learned_potentials": {"cell_angstrom": [10.5, 10.5, 29.0], "elements": "O O Si O Si O Si O O O O Si O Si O O Si O O O O O O Si O O O O Si O O O Si Si Si O O Si O O Si O Si O O Si Si O O Si O Si Si O Si Si O O O O O O O O O O O Si O O Si Si Hf O O Hf O Hf Hf O O O O O O Hf O Hf O O O O O Hf Hf O Hf Hf O O Hf Hf O O Hf Hf Hf O O Hf O Hf O O O O O O Hf Hf O O O Hf O Hf O O O O O O O O O O O O Hf O O O Hf Hf O Al Al O O Ge O O Al O O Ge O O Al Al O O O O Al", "tags": "111000110001001010101111110011110111101001001100010100001011100110110101222222112212222211212222122111211211212111222212121211211121111121121121111111111111111111111", "positions_angstrom": [[6.985, 2.68, 10.585], [3.442, 5.488, 10.215], [0.639, 7.463, 11.434], [10.055, 2.446, 9.138], [4.059, 4.326, 6.188], [10.076, 6.903, 7.98], [3.655, 5.885, 11.771], [8.158, 1.603, 12.64], [9.13, 8.247, 6.101], [6.52, 6.773, 7.943], [8.006, 0.011, 6.033], [4.314, 8.678, 10.744], [5.602, 4.932, 6.122], [1.937, 6.441, 5.88], [1.208, 7.496, 9.919], [5.473, 0.71, 6.77], [6.608, 5.471, 12.062], [7.048, 4.171, 8.175], [7.371, 6.858, 12.425], [9.766, 10.467, 7.886], [8.931, 0.432, 10.351], [5.398, 7.98, 9.817], [3.273, 9.538, 9.797], [2.961, 0.625, 9.552], [4.86, 3.502, 9.529], [9.718, 8.087, 11.708], [3.003, 5.303, 5.342], [2.064, 6.485, 7.505], [8.92, 0.317, 11.968], [7.2, 4.104, 12.745], [2.056, 3.456, 9.383], [5.49, 1.812, 12.696], [3.913, 1.186, 6.614], [8.146, 8.083, 11.661], [6.418, 3.876, 9.634], [4.315, 8.505, 16.972], [0.325, 5.896, 11.747], [9.46, 9.825, 6.396], [5.047, 5.454, 12.471], [7.665, 1.368, 8.228], [1.809, 9.397, 6.137], [7.957, 7.889, 10.057], [6.841, 5.403, 7.119], [6.835, 9.361, 8.146], [7.872, 9.566, 12.265], [0.906, 2.563, 10.061], [6.793, 7.977, 9.002], [0.389, 10.054, 5.612], [3.007, 0.001, 5.905], [4.398, 0.72, 12.006], [3.948, 2.685, 5.896], [3.453, 4.227, 9.219], [1.074, 7.456, 8.34], [0.328, 6.162, 5.575], [9.141, 1.09, 8.902], [9.542, 6.713, 6.453], [3.239, 0.566, 13.102], [3.537, 4.511, 7.669], [3.958, 1.372, 10.604], [5.195, 0.366, 15.441], [6.693, 5.256, 10.456], [3.166, 1.264, 8.06], [1.465, 8.93, 7.7], [0.692, 3.267, 11.515], [5.056, 9.778, 11.696], [2.218, 7.992, 5.375], [10.441, 0.346, 12.478], [6.981, 2.578, 12.212], [8.254, 5.712, 6.34], [1.475, 1.028, 10.072], [6.946, 0.243, 7.276], [0.944, 4.592, 12.443], [9.864, 8.858, 23.221], [2.86, 2.36, 21.652], [8.109, 4.764, 23.647], [8.113, 0.95, 22.132], [9.858, 2.363, 21.649], [4.611, 0.95, 22.135], [2.941, 2.458, 19.41], [3.459, 2.677, 14.974], [2.86, 7.608, 21.636], [1.112, 10.002, 23.653], [6.255, 2.829, 14.922], [8.115, 10.007, 23.653], [9.862, 5.081, 21.833], [6.362, 8.859, 23.225], [6.36, 10.335, 21.843], [1.114, 6.196, 22.115], [4.075, 5.952, 16.074], [8.801, 1.273, 15.581], [4.608, 10.006, 23.658], [8.057, 1.123, 20.034], [9.867, 7.609, 21.633], [2.862, 3.614, 23.234], [6.361, 3.617, 23.229], [8.11, 2.321, 23.605], [1.302, 5.307, 18.148], [9.86, 3.615, 23.231], [9.863, 10.335, 21.837], [4.665, 6.949, 20.121], [2.021, 2.447, 16.152], [7.987, 5.257, 18.175], [4.613, 2.319, 23.609], [9.848, 6.072, 18.234], [4.649, 5.064, 17.798], [1.112, 0.949, 22.131], [9.887, 2.391, 19.599], [0.981, 3.626, 19.34], [1.112, 7.56, 23.591], [8.282, 10.093, 18.531], [1.112, 4.758, 23.649], [5.74, 9.87, 16.984], [1.133, 1.114, 20.048], [2.252, 8.394, 14.951], [6.362, 5.082, 21.827], [8.115, 7.566, 23.587], [6.357, 2.361, 21.648], [2.864, 5.079, 21.835], [1.439, 9.995, 13.469], [8.113, 6.199, 22.113], [0.767, 4.147, 16.422], [4.613, 4.763, 23.649], [6.291, 6.336, 18.196], [2.862, 8.857, 23.223], [9.817, 1.06, 18.127], [7.507, 2.519, 16.264], [1.108, 2.316, 23.606], [4.644, 3.744, 19.541], [4.597, 1.253, 19.89], [6.406, 3.797, 17.683], [6.364, 7.612, 21.635], [2.368, 1.197, 17.787], [1.078, 6.569, 19.983], [0.231, 9.434, 16.842], [8.296, 3.666, 19.35], [8.089, 6.629, 19.946], [4.615, 7.565, 23.587], [2.974, 3.689, 17.663], [6.244, 2.437, 19.463], [2.862, 10.333, 21.84], [0.179, 4.211, 13.837], [2.384, 8.888, 19.115], [4.612, 6.198, 22.114], [1.1, 10.147, 18.513], [1.078, 0.971, 15.164], [6.319, 7.484, 19.722], [9.87, 7.264, 19.738], [2.514, 5.073, 12.625], [7.644, 9.455, 16.75], [10.083, 4.934, 15.333], [8.6, 4.366, 16.238], [10.322, 9.226, 14.491], [4.892, 1.822, 14.543], [3.729, 7.501, 11.686], [1.564, 8.41, 12.323], [3.182, 7.464, 16.157], [6.658, 1.205, 17.806], [1.566, 6.98, 16.835], [2.929, 7.395, 19.807], [10.063, 0.095, 15.599], [9.805, 8.967, 19.235], [3.082, 6.044, 18.62], [6.576, 9.115, 19.08], [9.99, 6.626, 15.214], [0.526, 8.014, 15.658]]}, "structure_after_r2SCAN": {"cell_angstrom": [10.5, 10.5, 29.0], "elements": "O O Si O Si O Si O O O O Si O Si O O Si O O O O O O Si O O O O Si O O O Si Si Si O O Si O O Si O Si O O Si Si O O Si O Si Si O Si Si O O O O O O O O O O O Si O O Si Si Hf O O Hf O Hf Hf O O O O O O Hf O Hf O O O O O Hf Hf O Hf Hf O O Hf Hf O O Hf Hf Hf O O Hf O Hf O O O O O O Hf Hf O O O Hf O Hf O O O O O O O O O O O O Hf O O O Hf Hf O Al Al O O Ge O O Al O O Ge O O Al Al O O O O Al", "tags": "111000110001001010101111110011110111101001001100010100001011100110110101222222112212222211212222122111211211212111222212121211211121111121121121111111111111111111111", "positions_angstrom": [[6.999, 2.666, 10.572], [3.48, 5.473, 10.217], [0.698, 7.478, 11.456], [10.055, 2.446, 9.138], [4.059, 4.326, 6.188], [10.076, 6.903, 7.98], [3.706, 5.853, 11.774], [8.221, 1.606, 12.631], [9.13, 8.247, 6.101], [6.52, 6.773, 7.943], [8.006, 0.011, 6.033], [4.326, 8.68, 10.783], [5.602, 4.932, 6.122], [1.937, 6.441, 5.88], [1.216, 7.516, 9.922], [5.473, 0.71, 6.77], [6.646, 5.468, 12.043], [7.048, 4.171, 8.175], [7.394, 6.86, 12.401], [9.766, 10.467, 7.886], [8.979, 0.426, 10.357], [5.427, 7.994, 9.862], [3.301, 9.552, 9.825], [3.0, 0.642, 9.574], [4.866, 3.476, 9.511], [9.749, 8.027, 11.742], [3.003, 5.303, 5.342], [2.064, 6.485, 7.505], [8.962, 0.304, 11.974], [7.272, 4.111, 12.701], [2.058, 3.464, 9.388], [5.582, 1.805, 12.748], [3.913, 1.186, 6.614], [8.182, 8.075, 11.64], [6.419, 3.865, 9.627], [4.7, 8.619, 16.998], [0.472, 5.905, 11.788], [9.46, 9.825, 6.396], [5.098, 5.451, 12.484], [7.665, 1.368, 8.228], [1.809, 9.397, 6.137], [7.987, 7.898, 10.036], [6.841, 5.403, 7.119], [6.835, 9.361, 8.146], [7.915, 9.554, 12.258], [0.909, 2.569, 10.069], [6.793, 7.977, 9.002], [0.389, 10.054, 5.612], [3.007, 0.001, 5.905], [4.433, 0.743, 12.049], [3.948, 2.685, 5.896], [3.463, 4.217, 9.217], [1.074, 7.456, 8.34], [0.328, 6.162, 5.575], [9.141, 1.09, 8.902], [9.542, 6.713, 6.453], [3.241, 0.613, 13.093], [3.537, 4.511, 7.669], [4.022, 1.373, 10.623], [5.702, 0.423, 15.509], [6.683, 5.251, 10.439], [3.166, 1.264, 8.06], [1.465, 8.93, 7.7], [0.699, 3.271, 11.531], [5.051, 9.772, 11.764], [2.218, 7.992, 5.375], [10.466, 0.313, 12.528], [7.052, 2.583, 12.194], [8.254, 5.712, 6.34], [1.514, 1.048, 10.098], [6.946, 0.243, 7.276], [1.032, 4.572, 12.471], [10.251, 8.985, 23.375], [3.247, 2.488, 21.806], [8.496, 4.892, 23.802], [8.5, 1.078, 22.287], [10.246, 2.49, 21.804], [4.998, 1.078, 22.29], [3.31, 2.56, 19.542], [3.832, 2.622, 15.124], [3.248, 7.735, 21.79], [1.499, 10.13, 23.807], [6.629, 2.915, 14.951], [8.502, 10.134, 23.808], [10.25, 5.208, 21.987], [6.75, 8.986, 23.379], [6.748, 10.462, 21.998], [1.501, 6.323, 22.27], [4.436, 6.041, 16.212], [9.131, 1.38, 15.78], [4.996, 10.133, 23.813], [8.433, 1.229, 20.182], [10.254, 7.736, 21.787], [3.25, 3.741, 23.388], [6.749, 3.744, 23.383], [8.497, 2.448, 23.759], [1.689, 5.409, 18.26], [10.248, 3.742, 23.386], [10.251, 10.462, 21.992], [5.051, 7.059, 20.279], [2.364, 2.478, 16.273], [8.369, 5.342, 18.309], [5.0, 2.446, 23.763], [10.228, 6.16, 18.387], [5.008, 5.139, 17.921], [1.499, 1.077, 22.286], [10.275, 2.492, 19.745], [1.357, 3.724, 19.472], [1.499, 7.687, 23.746], [8.676, 10.19, 18.706], [1.5, 4.886, 23.804], [6.203, 9.914, 17.059], [1.521, 1.22, 20.204], [2.554, 8.427, 15.01], [6.749, 5.209, 21.982], [8.502, 7.693, 23.741], [6.744, 2.488, 21.803], [3.251, 5.206, 21.99], [1.511, 10.036, 13.495], [8.5, 6.326, 22.268], [1.14, 4.227, 16.509], [5.001, 4.89, 23.804], [6.662, 6.403, 18.368], [3.249, 8.984, 23.378], [10.218, 1.136, 18.287], [7.81, 2.618, 16.369], [1.495, 2.443, 23.76], [5.013, 3.826, 19.667], [4.973, 1.355, 20.051], [6.767, 3.867, 17.814], [6.751, 7.739, 21.789], [2.738, 1.285, 17.928], [1.463, 6.674, 20.129], [0.669, 9.515, 17.002], [8.681, 3.758, 19.482], [8.476, 6.73, 20.098], [5.003, 7.692, 23.741], [3.331, 3.784, 17.783], [6.611, 2.512, 19.6], [3.249, 10.46, 21.994], [0.317, 4.241, 13.905], [2.794, 8.986, 19.268], [5.0, 6.325, 22.269], [1.499, 10.232, 18.677], [1.336, 1.073, 15.291], [6.706, 7.57, 19.87], [10.255, 7.357, 19.888], [2.618, 4.977, 12.637], [8.134, 9.542, 16.892], [10.418, 4.986, 15.448], [8.944, 4.453, 16.38], [10.561, 9.293, 14.701], [5.294, 1.867, 14.641], [3.734, 7.473, 11.691], [1.6, 8.453, 12.349], [3.545, 7.564, 16.221], [7.009, 1.267, 17.937], [1.959, 7.073, 16.979], [3.315, 7.486, 19.959], [10.366, 0.169, 15.822], [10.194, 9.061, 19.396], [3.469, 6.123, 18.783], [6.966, 9.186, 19.19], [10.375, 6.681, 15.358], [0.885, 8.086, 15.808]]}, "run_times": ["melt and quench of 2 cells with the learned potential PET-MAD, 64 runs (165 atoms): 2,256 to 6,742 s each on 4 vCPUs (AMD EPYC, Intel Xeon).", "r²SCAN relaxation, 128 runs (165 atoms): 96 to 715 s each on 16 vCPUs (AMD EPYC, Intel Xeon).", "HSE06 single point, 4 runs (165 atoms): 383 to 537 s each on 16 vCPUs (AMD EPYC)."]}